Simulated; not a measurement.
{"material": "amorphous SiO₂/largely crystalline HfO₂ with an oxide layer of 75% Ta and 25% Be", "family": "dipole layers between amorphous silica and largely crystalline hafnia", "design": {"dopant": "Ta", "codopant": "Be", "share": 25}, "added_cations_1e14_per_cm2": {"Be": 1.81, "Ta": 5.44}, "method": "Learned potentials made this structure. NEP89 quenched the two films, and PET-MAD relaxed them, and then, with every mass set to 25 u, melted the middle of the stack at 5000 K, held it at 3200 K for 4.5 ps, cooled it to 1400 K in 9 ps and then to 100 K, and relaxed it. r²SCAN at 500 eV (PAW, Γ point, dipole correction) then relaxed it for up to 12 steps, towards 0.12 eV/Å. Atoms tagged 0 stayed where the potentials put them, and those tagged 2 moved as one body. The undoped stacks' and crystalline oxides' values were calculated beforehand in the DFT code, with the same PAW files. A threshold shift is the vacuum step of a blank, which is the same stack with a layer of HfO₂, less this stack's.", "check_against_measurements": "This method missed its check: for six elements, differences between mean shifts were 0.32 V off, where 0.25 was allowed and predicting no change gives 0.44. That supports a large change's direction, and not its size. The other quantities are unchecked. No measured shift was compared for Be.", "limits": "There is no silicon channel, gate metal or fixed charge, and the layer was put at the interface by hand. The potentials have no explicit long-range electrostatics. PET-MAD's energies favour large dipoles more than r²SCAN's do, so it probably exaggerates differences between layers. The slab's free faces can set its gap. The melt's height is fixed by an assumed volume for each oxide, which the added thickness mostly repeats.", "note": "This is one small glass. Its step scatters from glass to glass by 0.6 to 1.2 V, depending on the layer, so only the mean of many is a prediction. A state's shares are as the DFT code divides it among the atoms, and another division would give other shares.", "zero_of_the_shifts": "The blank only adds HfO₂ to HfO₂, which should shift nothing, yet its vacuum step lies 0.26 ± 0.05 V from that of the stack with no layer, for an unknown cause. So the zero of these shifts is unsure by about that much, and those from the blank were mostly more negative than the measured ones. This layer's mean shift is negative from the blank and positive from the stack with no layer, so the calculation doesn't show which way it moves a threshold.", "threshold_shift_of_all_cells_V": {"mean": -0.051, "standard_error": 0.069, "cells": 128, "mean_from_the_stack_with_no_layer": 0.214}, "r2SCAN": {"vacuum_step_hafnia_less_silica_eV": -1.595, "slab_gap_eV": 4.05, "highest_filled_state_shares": {"O": 0.95, "Si": 0.0, "Hf": 0.04, "Ta": 0.0, "Be": 0.0}, "lowest_empty_state_shares": {"O": 0.34, "Si": 0.01, "Hf": 0.02, "Ta": 0.63, "Be": 0.0}, "threshold_shift_V": 0.828, "largest_force_left_eV_per_angstrom": 0.099, "dopants": {"Be": {"effective_coordination_number": 3.37, "oxygen_bond_angstrom": 1.585, "share_of_its_oxygens_on_Si": 0.14, "share_of_its_oxygens_on_Hf": 0.57}, "Ta": {"effective_coordination_number": 4.52, "oxygen_bond_angstrom": 1.904, "share_of_its_oxygens_on_Si": 0.41, "share_of_its_oxygens_on_Hf": 0.23}}, "Si_O_Si_bridges": 41, "oxygens_on_one_Si": 14, "O_O_bonds": 0}, "structure_from_the_learned_potentials": {"cell_angstrom": [10.5, 10.5, 29.0], "elements": "O Si Si O O Si Si O O Si O O O O O O Si Si O O O O O Si O O O O O Si O O Si Si Si O O O O O Si O Si O O Si O Si O O O O O O Si Si Si O Si O Si O O O O O Si Si Si O O O O O Hf O O O O O Hf O Hf O Hf O O O O Hf O O O O O Hf O Hf Hf O Hf O O Hf Hf O O O O Hf O O Hf O O Hf Hf O Hf Hf O Hf Hf O O O Hf O O O O Hf O Hf O O Hf Hf O O O O O O Ta Ta Ta O O Be O O O O O O O Be O O Ta O O O O O O Ta Ta", "tags": "1000100101101101111100110000111110100111001011001001100111001011001001112222122121212212112222211222212112121122122112121111112121122112221111111111111111111111111111111", "positions_angstrom": [[1.324, 1.789, 10.439], [0.858, 0.258, 6.425], [0.683, 7.931, 6.078], [0.767, 7.976, 7.708], [6.898, 6.123, 14.159], [5.648, 7.048, 6.332], [1.409, 3.101, 6.49], [6.259, 3.56, 13.668], [6.904, 7.275, 5.28], [2.305, 0.493, 10.711], [10.215, 9.701, 12.047], [8.52, 2.298, 7.953], [4.137, 3.788, 9.105], [4.935, 10.119, 14.763], [2.857, 6.079, 7.797], [2.151, 0.119, 12.329], [9.76, 2.843, 17.257], [4.692, 2.443, 9.897], [9.462, 7.315, 11.046], [1.968, 9.505, 10.039], [10.346, 3.455, 6.232], [1.143, 9.414, 5.543], [9.903, 3.372, 15.666], [9.368, 8.943, 10.941], [4.306, 6.373, 5.676], [8.108, 4.556, 6.731], [7.948, 8.412, 7.364], [8.141, 2.042, 5.48], [7.832, 9.418, 11.062], [7.399, 2.466, 9.14], [8.425, 4.901, 11.373], [1.958, 4.576, 10.005], [5.708, 5.037, 14.076], [8.178, 8.204, 5.744], [6.496, 8.569, 10.697], [1.36, 10.481, 7.948], [1.685, 6.778, 5.55], [5.197, 2.978, 11.342], [6.138, 9.278, 9.301], [7.714, 8.622, 13.495], [8.206, 0.493, 6.033], [6.148, 6.028, 7.48], [9.135, 3.45, 11.165], [6.993, 0.261, 7.128], [8.849, 3.898, 18.159], [0.796, 10.103, 13.16], [1.627, 2.932, 8.077], [8.802, 3.104, 6.556], [9.939, 9.321, 9.476], [5.395, 8.51, 7.061], [6.852, 3.969, 8.982], [8.092, 2.326, 10.608], [3.712, 1.15, 10.208], [9.749, 0.4, 6.548], [2.838, 5.842, 6.203], [1.176, 3.202, 9.613], [8.342, 6.267, 10.519], [6.891, 6.989, 10.672], [6.639, 9.308, 7.797], [1.596, 1.596, 5.857], [5.57, 2.377, 12.781], [2.412, 4.269, 5.918], [5.202, 8.608, 11.673], [5.959, 1.71, 9.152], [9.667, 7.594, 5.554], [8.064, 9.692, 5.038], [3.27, 5.238, 9.267], [0.899, 9.18, 8.799], [7.376, 5.182, 8.049], [8.475, 5.992, 8.923], [10.156, 3.63, 9.92], [3.869, 6.328, 10.312], [4.647, 6.64, 22.15], [4.317, 8.389, 23.961], [3.169, 10.14, 23.535], [7.126, 4.89, 23.915], [0.857, 7.11, 17.975], [9.57, 8.392, 23.958], [7.169, 10.143, 21.955], [6.335, 2.988, 18.199], [0.505, 1.39, 22.428], [6.42, 10.264, 18.122], [5.762, 4.889, 22.436], [9.758, 6.791, 14.012], [3.172, 3.139, 23.532], [1.874, 4.895, 23.911], [8.351, 8.359, 20.27], [7.175, 6.634, 21.953], [5.994, 1.42, 20.288], [7.569, 10.329, 19.953], [4.645, 3.14, 22.142], [4.643, 10.142, 22.15], [9.896, 6.643, 22.145], [1.872, 1.39, 23.901], [9.57, 4.895, 23.961], [1.97, 10.002, 19.742], [3.194, 8.195, 19.569], [8.425, 6.64, 23.538], [5.76, 1.392, 22.44], [9.568, 1.386, 23.957], [8.423, 3.141, 23.543], [2.611, 10.01, 15.526], [1.919, 3.144, 21.949], [7.445, 3.11, 19.774], [6.995, 6.795, 19.856], [7.175, 3.14, 21.957], [3.951, 8.213, 16.674], [9.895, 3.144, 22.153], [1.034, 1.265, 20.271], [8.146, 10.201, 16.766], [9.889, 10.14, 22.14], [7.128, 8.39, 23.907], [4.842, 1.809, 18.562], [1.919, 10.137, 21.948], [1.924, 6.639, 21.948], [1.592, 3.093, 19.677], [9.782, 8.165, 18.794], [4.314, 1.394, 23.961], [4.21, 6.227, 16.932], [3.172, 6.639, 23.536], [6.444, 4.909, 20.299], [4.826, 8.869, 18.509], [1.922, 6.585, 19.598], [8.641, 6.423, 18.775], [1.899, 6.783, 15.535], [1.112, 9.686, 18.002], [0.51, 4.894, 22.434], [3.079, 5.559, 18.348], [1.876, 8.392, 23.905], [3.737, 0.06, 18.915], [0.678, 8.35, 20.292], [8.423, 10.139, 23.537], [7.126, 1.394, 23.916], [1.199, 8.622, 16.292], [5.852, 8.532, 20.251], [4.316, 4.886, 23.956], [0.509, 8.393, 22.43], [5.758, 8.391, 22.436], [4.886, 5.082, 15.477], [8.567, 1.524, 20.092], [3.461, 2.919, 19.31], [8.996, 9.946, 18.56], [0.886, 4.92, 20.259], [0.253, 0.915, 13.961], [3.471, 1.184, 15.112], [8.14, 7.254, 15.003], [0.364, 2.861, 14.179], [4.76, 5.54, 12.834], [9.801, 3.022, 12.571], [3.927, 8.904, 15.118], [8.461, 6.004, 16.32], [0.725, 2.886, 17.918], [4.334, 1.746, 16.588], [9.047, 1.451, 17.072], [2.03, 2.4, 15.021], [7.702, 0.621, 15.008], [0.945, 8.792, 14.132], [8.688, 5.368, 17.66], [2.075, 6.939, 12.299], [9.638, 8.672, 16.374], [6.671, 10.085, 13.945], [4.214, 1.968, 13.564], [5.646, 6.894, 18.199], [1.107, 4.635, 13.763], [3.943, 7.892, 13.905], [7.064, 8.624, 15.902], [6.411, 0.981, 12.669], [1.088, 6.519, 13.862], [3.998, 7.119, 12.192]]}, "structure_after_r2SCAN": {"cell_angstrom": [10.5, 10.5, 29.0], "elements": "O Si Si O O Si Si O O Si O O O O O O Si Si O O O O O Si O O O O O Si O O Si Si Si O O O O O Si O Si O O Si O Si O O O O O O Si Si Si O Si O Si O O O O O Si Si Si O O O O O Hf O O O O O Hf O Hf O Hf O O O O Hf O O O O O Hf O Hf Hf O Hf O O Hf Hf O O O O Hf O O Hf O O Hf Hf O Hf Hf O Hf Hf O O O Hf O O O O Hf O Hf O O Hf Hf O O O O O O Ta Ta Ta O O Be O O O O O O O Be O O Ta O O O O O O Ta Ta", "tags": "1000100101101101111100110000111110100111001011001001100111001011001001112222122121212212112222211222212112121122122112121111112121122112221111111111111111111111111111111", "positions_angstrom": [[1.343, 1.789, 10.437], [0.858, 0.258, 6.425], [0.683, 7.931, 6.078], [0.767, 7.976, 7.708], [6.962, 6.069, 14.04], [5.648, 7.048, 6.332], [1.409, 3.101, 6.49], [6.317, 3.504, 13.589], [6.904, 7.275, 5.28], [2.328, 0.491, 10.674], [10.228, 9.746, 12.014], [8.52, 2.298, 7.953], [4.151, 3.771, 9.038], [5.038, 10.094, 14.666], [2.857, 6.079, 7.797], [2.203, 0.107, 12.289], [9.835, 2.898, 17.178], [4.706, 2.432, 9.836], [9.486, 7.334, 11.019], [1.979, 9.494, 10.026], [10.346, 3.455, 6.232], [1.143, 9.414, 5.543], [10.038, 3.463, 15.613], [9.383, 8.962, 10.924], [4.306, 6.373, 5.676], [8.108, 4.556, 6.731], [7.948, 8.412, 7.364], [8.141, 2.042, 5.48], [7.847, 9.447, 11.014], [7.41, 2.472, 9.141], [8.446, 4.916, 11.371], [2.006, 4.559, 10.011], [5.767, 4.978, 14.001], [8.178, 8.204, 5.744], [6.515, 8.58, 10.682], [1.36, 10.481, 7.948], [1.685, 6.778, 5.55], [5.225, 2.974, 11.272], [6.124, 9.272, 9.293], [7.787, 8.538, 13.344], [8.206, 0.493, 6.033], [6.148, 6.028, 7.48], [9.154, 3.462, 11.163], [6.993, 0.261, 7.128], [8.962, 3.984, 18.079], [0.838, 10.121, 13.109], [1.627, 2.932, 8.077], [8.802, 3.104, 6.556], [9.94, 9.347, 9.457], [5.395, 8.51, 7.061], [6.852, 3.969, 8.982], [8.106, 2.343, 10.608], [3.727, 1.141, 10.148], [9.749, 0.4, 6.548], [2.838, 5.842, 6.203], [1.195, 3.204, 9.613], [8.36, 6.278, 10.512], [6.91, 7.002, 10.677], [6.639, 9.308, 7.797], [1.596, 1.596, 5.857], [5.618, 2.336, 12.689], [2.412, 4.269, 5.918], [5.25, 8.63, 11.689], [5.984, 1.697, 9.117], [9.667, 7.594, 5.554], [8.064, 9.692, 5.038], [3.301, 5.223, 9.241], [0.899, 9.18, 8.799], [7.376, 5.182, 8.049], [8.476, 5.996, 8.918], [10.181, 3.648, 9.923], [3.941, 6.301, 10.273], [4.867, 6.738, 22.043], [4.537, 8.487, 23.854], [3.388, 10.238, 23.428], [7.346, 4.988, 23.808], [1.029, 7.167, 17.896], [9.79, 8.49, 23.851], [7.388, 10.241, 21.848], [6.425, 3.137, 18.086], [0.724, 1.488, 22.322], [6.556, 10.343, 17.986], [5.981, 4.987, 22.33], [9.819, 6.738, 13.916], [3.391, 3.237, 23.426], [2.093, 4.993, 23.804], [8.56, 8.476, 20.175], [7.394, 6.732, 21.846], [6.16, 1.506, 20.156], [7.739, 10.433, 19.827], [4.864, 3.238, 22.035], [4.863, 10.24, 22.044], [10.115, 6.741, 22.038], [2.092, 1.488, 23.794], [9.789, 4.993, 23.854], [2.145, 10.084, 19.628], [3.384, 8.277, 19.497], [8.644, 6.738, 23.431], [5.979, 1.49, 22.333], [9.787, 1.484, 23.85], [8.642, 3.239, 23.436], [2.729, 9.972, 15.453], [2.139, 3.242, 21.842], [7.567, 3.207, 19.652], [7.218, 6.902, 19.768], [7.394, 3.238, 21.85], [4.107, 8.182, 16.605], [10.115, 3.242, 22.046], [1.224, 1.344, 20.178], [8.266, 10.243, 16.625], [10.109, 10.238, 22.033], [7.348, 8.487, 23.8], [5.008, 1.86, 18.41], [2.139, 10.235, 21.841], [2.143, 6.737, 21.842], [1.749, 3.166, 19.565], [9.968, 8.286, 18.696], [4.533, 1.492, 23.854], [4.466, 6.224, 16.906], [3.391, 6.737, 23.429], [6.642, 5.017, 20.201], [4.986, 8.925, 18.412], [2.104, 6.669, 19.51], [8.843, 6.522, 18.672], [1.912, 6.778, 15.438], [1.23, 9.721, 17.918], [0.73, 4.992, 22.327], [3.289, 5.63, 18.308], [2.096, 8.49, 23.798], [3.895, 0.113, 18.772], [0.872, 8.443, 20.198], [8.642, 10.237, 23.43], [7.345, 1.492, 23.809], [1.301, 8.619, 16.198], [6.059, 8.636, 20.136], [4.535, 4.984, 23.849], [0.728, 8.491, 22.323], [5.977, 8.489, 22.33], [5.007, 5.031, 15.431], [8.723, 1.632, 19.949], [3.594, 2.947, 19.126], [9.13, 10.04, 18.416], [1.078, 5.003, 20.161], [0.341, 0.938, 13.921], [3.557, 1.163, 15.019], [8.189, 7.219, 14.867], [0.464, 2.895, 14.126], [4.766, 5.473, 12.803], [9.825, 3.031, 12.564], [4.05, 8.878, 15.057], [8.486, 6.028, 16.24], [0.791, 2.892, 17.861], [4.497, 1.734, 16.444], [9.034, 1.558, 16.946], [2.123, 2.391, 14.986], [7.864, 0.57, 14.814], [0.992, 8.8, 14.059], [8.816, 5.451, 17.58], [2.152, 6.973, 12.217], [9.749, 8.701, 16.308], [6.763, 10.022, 13.826], [4.247, 1.928, 13.448], [5.879, 6.965, 18.123], [1.249, 4.62, 13.629], [4.02, 7.83, 13.877], [7.157, 8.658, 15.737], [6.446, 0.94, 12.576], [1.156, 6.509, 13.767], [4.073, 7.086, 12.152]]}, "run_times": ["melt and quench of 2 cells with the learned potential PET-MAD, 64 runs (169 atoms): 2,091 to 5,476 s each on 4 vCPUs (AMD EPYC, Intel Xeon).", "r²SCAN relaxation, 128 runs (169 atoms): 141 to 1,250 s each on 16 vCPUs (AMD EPYC, Intel Xeon).", "HSE06 single point, 4 runs (169 atoms): 439 to 1,078 s each on 16 vCPUs (AMD EPYC, Intel Xeon)."]}